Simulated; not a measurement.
{"formula": "LaPd6Au5", "space_group": "Immm", "property": "relaxed structure and formation energy", "method": {"name": "r²SCAN", "program": "dft", "known_error": "On alloys and other crystals with few anions or none in our tests, it missed measured formation enthalpies by 0.05 eV per atom and volumes by 1.5% on average. Its competing phases and elements may have used any of our builds. Put on one zero, their energies agreed within 0.13 meV per atom in nine of ten, but about one magnetic run in fifty ended in another state."}, "notes": ["A learned potential took the relaxation's first steps, and DFT finished it. No distortion of lower symmetry was looked for, except any that an order of spins or orbitals brings, so the crystal may be unstable against one.", "The values with spin–orbit coupling rest on a further run, with no atom moved. All the others leave it out.", "The hull is built from a list of measured and predicted phases of these elements, in the same method. Most of those were relaxed by a learned potential and then loosely by DFT, which in a few left the potential's cell as it was.", "In our tests the cohesive energies of 22 transition metals missed by 0.4 eV per atom on average, and a compound carries its elements' errors in proportion.", "The states at the Fermi level are averaged over about 0.1 eV.", "A label such as Pd1 counts that element's sites, in the structure's order.", "The formation energy is relative to double hcp La, fcc Pd (ferromagnetic in r²SCAN, unlike the real metal; the moments lower that metal by about 10 meV per Pd atom) and fcc Au.", "Our list of phases has no other structure of this formula, so none was compared."], "structure": {"cell": {"a": 4.346, "b": 7.417, "c": 12.872}, "sites": [["La", "2a", 0, 0, 0], ["Pd", "4h", 0, 0.2331, 0.5], ["Pd", "8l", 0, 0.258, 0.1696], ["Au", "2d", 0.5, 0, 0.5], ["Au", "4i", 0, 0, 0.3294], ["Au", "4j", 0.5, 0, 0.1667]], "relaxed_in": "r²SCAN", "before_relaxation": {"source": "a calculated one from the Alexandria database", "space_group": "Immm", "cell": {"a": 4.36, "b": 7.588, "c": 12.86}, "sites": [["La", "2a", 0, 0, 0], ["Pd", "4h", 0, 0.2359, 0.5], ["Pd", "8l", 0, 0.2564, 0.1691], ["Au", "2d", 0.5, 0, 0.5], ["Au", "4i", 0, 0, 0.33], ["Au", "4j", 0.5, 0, 0.1674]]}}, "values": {"formation_energy_eV_per_atom": -0.354, "energy_above_hull_meV_per_atom": 36, "cohesive_energy_eV_per_atom": 4.16, "band_gap_eV": 0.0, "states_at_fermi_level_per_eV_per_atom": 0.24, "unenhanced_sommerfeld_coefficient_mJ_per_K2_per_mol_of_atoms": 0.56, "density_g_per_cm3": 14.11, "volume_Å3_per_atom": 17.29, "magnetic_order": "none", "formation_energy_with_spin_orbit_eV_per_atom": -0.354, "band_gap_with_spin_orbit_eV": 0.0, "states_at_fermi_level_with_spin_orbit_per_eV_per_atom": 0.25, "dimensions_of_bonding": 3, "is_polar": false, "nearest_neighbours_Å": {"Pd–Au": 2.77, "La–Pd": 2.9}, "neighbours": {"La": "8 Pd (4 at 2.90 and 4 at 2.94 Å) and 4 Au at 3.05 Å [cuboctahedron]", "Pd1": "6 Au (2 at 2.78, 2 at 2.79 and 2 at 2.92 Å), 2 La at 2.94 Å and 4 Pd at 3.08 Å", "Pd2": "7 Au at 2.77 to 2.90 Å, 1 La at 2.90 Å and 4 Pd (2 at 3.00 and 2 at 3.08 Å) [cuboctahedron]", "Au1": "8 Pd (4 at 2.78 and 4 at 2.83 Å) and 4 Au at 3.09 Å [cuboctahedron]", "Au2": "8 Pd (2 at 2.79, 2 at 2.81 and 4 at 2.82 Å) and 4 Au (2 at 3.02 and 2 at 3.09 Å) [cuboctahedron]", "Au3": "8 Pd (2 at 2.77, 4 at 2.90 and 2 at 2.92 Å), 2 Au at 3.02 Å and 2 La at 3.05 Å [cuboctahedron]"}, "lowest_mixture_of_other_formulas": [{"formula": "PdAu", "space_group": "I4_1/amd", "share_of_atoms": 0.5, "formation_energy_eV_per_atom": -0.111, "structure_is_from": "our own calculations"}, {"formula": "La2Pd7Au3", "space_group": "Pmm2", "share_of_atoms": 0.333, "formation_energy_eV_per_atom": -0.656, "structure_is_from": "our own calculations"}, {"formula": "LaPd2Au3", "space_group": "Imm2", "share_of_atoms": 0.167, "formation_energy_eV_per_atom": -0.694, "structure_is_by_analogy": true}], "energy_above_that_mixture_meV_per_atom": 36}, "notes_on_the_results": {"notes": ["The relaxed crystal is itself among the listed phases, one from Alexandria.", "No lower state came from starting with parallel spins."]}, "run_times": {"relaxation_and_ground_state": ["The learned potential PET-MAD, first guess at the structure, which DFT may not use (12 atoms): 15 s on 4 vCPUs (Intel Xeon).", "r²SCAN single point, 4 runs (12 atoms): from 14 s (48 k-points, spin-polarised) to 26 s (144 k-points, spin-polarised, light settings) on 4 vCPUs, summing to 79 s.", "r²SCAN single point (12 atoms, 480 k-points): 12 s on 16 vCPUs (AMD EPYC).", "r²SCAN relaxation (12 atoms, 189 k-points, 7 steps): 15 s on 16 vCPUs (AMD EPYC).", "r²SCAN single point with band energies (12 atoms, 243 k-points, bands at 193 k-points): 29 s on 16 vCPUs (AMD EPYC).", "r²SCAN single point with density of states (12 atoms, 135 k-points, 1,080-point k-mesh for the density of states): 13 s on 16 vCPUs (AMD EPYC).", "r²SCAN+SOC single point with density of states (12 atoms, 135 k-points, 1,080-point k-mesh for the density of states): 44 s on 16 vCPUs (AMD EPYC).", "Together these used 36 vCPU-minutes."]}}